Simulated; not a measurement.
{"formula": "Mg14CdZnO16", "space_group": "P4/mmm", "property": "band gap under pressure", "method": {"name": "r²SCAN, from cells of slightly less and more volume with the shape and atoms relaxed, at 0 K", "program": "dft", "known_error": "In our tests of r²SCAN on nine mostly stiff crystals without moments, the gap's dE/d ln V was on average 1.0 eV from the measured one and its dE/dP 7 meV per GPa, though a soft crystal's error per GPa can be many times that."}, "notes": ["The remaining notes are on the crystal's structure and ground state.", "The gap in r²SCAN is typically 20 to 30% too narrow, by our tests."], "values": {"gap_slope_with_pressure_meV_per_GPa": 33.7, "gap_slope_with_log_volume_eV": -5.59, "least_direct_gap_slope_with_log_volume_eV": null, "hydrostatic_bulk_modulus_GPa": 166}, "structure": {"cell": {"a": 8.503, "c": 4.259}, "sites": [["Mg", "2e", 0, 0.5, 0.5], ["Mg", "4k", 0.2526, 0.2526, 0.5], ["Mg", "4l", 0.2554, 0, 0], ["Mg", "4n", 0.2507, 0.5, 0], ["Cd", "1b", 0, 0, 0.5], ["Zn", "1d", 0.5, 0.5, 0.5], ["O", "1a", 0, 0, 0], ["O", "1c", 0.5, 0.5, 0], ["O", "2f", 0, 0.5, 0], ["O", "4j", 0.2499, 0.2499, 0], ["O", "4m", 0.265, 0, 0.5], ["O", "4o", 0.2495, 0.5, 0.5]], "relaxed_in": "r²SCAN", "starting_structure": "a calculated one from the Materials Project"}, "ground_state": {"method": "r²SCAN", "program": "dft", "energy_above_hull_meV_per_atom": 37, "band_gap_eV": 3.64, "magnetic_order": "none"}, "notes_on_the_results": {"notes": ["With 2% less and more volume (steps of 0.02 in ln V), and the shape and atoms relaxed, the pressure changes by +3.46 and −3.18 GPa, which is a bulk modulus of 166 GPa. Each 1% of volume changes a by 0.33% and c by 0.34%.", "The r²SCAN gap changes by +112 meV when squeezed and by −111 meV when stretched, so dE/d ln V is −5.59 eV and dE/dP is 33.7 meV per GPa.", "The least direct gap is given no slope, since the cell folds the bands of a smaller one."]}, "run_times": {"this_property": ["r²SCAN relaxation in a fixed cell, 5 runs (32 atoms, 108 k-points): from 11 s (1 step) to 16 s (3 steps) on 16 vCPUs (AMD EPYC), summing to 71 s.", "r²SCAN single point with band energies, 3 runs (32 atoms, 32 k-points, bands at 33 k-points): 8 to 12 s each on 16 vCPUs (AMD EPYC), summing to 29 s.", "Together these used 27 vCPU-minutes."]}}